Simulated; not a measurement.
{"series": "Guests making the same hops into vacancies of amorphous W₅₀Si₂₀N₃₀, in which only the guest changes", "guest": "Cu", "host": "amorphous W₅₀Si₂₀N₃₀", "what": "One Cu atom on a site of W, hopping into a vacancy of that site's element beside it. A real glass needn't diffuse by vacancies, which can close up, above all when it's warm.", "method": "Plane-wave PAW DFT in our DFT code, in neutral cells at the host's own lattice, with a Gaussian smearing of 0.1 eV and no vibrational terms. r²SCAN relaxed the atoms to about 0.025 eV/Å, and ran climbing-image elastic bands to 0.06, at the one k-point (¼, ¼, ¼) and without the program's default test that a top has only one unstable direction. Its energies are single points with a search for lower electronic states, on a shifted 2×2×2 mesh, with a smooth cutoff centred on 510 eV, and are extrapolated to no smearing. PBEsol and RPBE have the same structures, scaled to the host's volume in that functional, with no relaxation or search of their own, so a very low barrier can come out negative. They start from r²SCAN's state, or for a foreign guest from V to Ni afresh, with a moment on it.", "search": "The learned potential PET-MAD-S 1.6 tried 24 random vacancies, each with up to three of its nearest like atoms. 24 stayed open at both ends of a hop with a barrier, and each took its easiest such hop. r²SCAN ran 12 of them for the host's own atom, and these are among those that it confirmed. So they aren't a fair sample of all its sites, and probably favour that atom over a guest. A guest starts from that atom's band. The potential also relaxed three bowed paths for it, and r²SCAN ran the lowest that went another way, if that was about as low. Other neighbours' hops, and the vacancy's way back round the guest, weren't tried.", "definitions": "The substitution energy is that of exchanging a host atom for the guest, with both elements as reservoirs. It and the binding count from any lower state to which the host relaxed once its atom was put back (host_settled_by_eV). A vacancy's formation energy is against its own element too. The binding is positive where the guest makes the vacancy cheaper to form. The barrier is the path's top over its start. The activation over the host's own atom is the guest's barrier, less that atom's on the same hop and less the binding. An element's reference is its crystal, relaxed in each functional: face-centred cubic Cu; body-centred cubic W. A rate is (kT/h) exp(−barrier/kT), with that prefactor assumed, for a guest that is already at the start. It ignores the hop back, and so is no rate of diffusion. Neighbours lie within 0.45 Å of the sum of the two covalent radii. Charges and volumes are Bader's, and are null where the program warned of unstable basins at or beside the guest, and for Be, whose charges proved erratic. Moments are Hirshfeld's, and in a host that is otherwise no magnet a small one on the cell alone may be an artefact. atoms_near lists those within 3.6 Å of the guest, by their x, y and z from it in Å. band is at the one k-point, and gives each image's distance of the guest from its start in Å, and its energy in eV. Of the other bands, an unfinished one was usually stopped as too high, so its top is no saddle, and one to no well ends under 0.05 eV below its top. band's_warnings are the program's own codes. estimated_change_at_a_relaxed_volume_eV comes from the pressures and the bulk modulus, and isn't included in any value.", "lab_check": "This sort of host hasn't been checked. In metallic glasses, changes between guests in the main method's mean activation over the host's own atom missed those in measured activation energies of diffusion by 105% of their size.", "known_errors": "Sites differ, and one guest's barriers in one host scatter by a median 60% of their mean. A missed path leaves a barrier too high. Twice as many bowed paths from another seed moved 48 barriers by a mean of 0.000 eV (0.0% of their mean size). Going from the one k-point to the mesh moved 1309 barriers of voids and vacancies by a mean of 0.05 eV (5% of their mean size), and a 3×3×3 mesh then moved 16 voids' barriers by a mean of 0.02 eV (1% of their mean size). VASP's r²SCAN, on the same structures, differed from 23 barriers by a mean of 0.005 eV (0.5% of their mean size). The test of a top's order left 13 voids' barriers unchanged, 12 of them in metallic glasses. Three more, in trial cells of nitrides, gave no comparison, as the repeat found a lower start. No larger cell was tried.", "note": "These cells have only 0.4 to 0.9 N beside each Si, against 2.2 to 3.2 in our W–Si–N glasses with more N. So fast a quench may leave too few Si–N bonds, and the effect on these values is untested.", "the_host": {"cells": "3 periodic cells with no surface, chosen from four or five for a low energy and no strong Bragg peak, though so small a cell can be partly ordered or demixed. Learned potentials quenched them from the melt (NEP89, under 1 GPa, at about 8 and 30 K/ps; PET-MAD-S 1.6 at about 200 K/ps), with springs to keep hot anions from pairing. The learned PET-MAD-S 1.6 annealed each briefly and kept whichever of 340 or more local disturbances, swaps of unlike atoms among them, lowered it, and r²SCAN relaxed it to about zero stress. Such a glass can still settle further, and a deposited film can be more porous, less pure or crystalline.", "atoms_in_a_cell": {"N": 33, "Si": 22, "W": 55}, "in_r²SCAN_without_spin": {"density_g_cm3": 13.04, "one_cell's_rough_bulk_modulus_GPa": 250, "states_at_the_Fermi_level_per_eV_and_atom": 0.35, "mean_Bader_charges_e": {"N": -1.6, "Si": 0.22, "W": 0.87}}}, "over_the_hops": {"on_W_sites": {"substitution_energy_eV": {"count": 4, "mean": {"r²SCAN": 1.04, "PBEsol": 1.13, "RPBE": 0.96}, "r²SCAN's_range": [0.59, 1.28], "r²SCAN's_standard_error": 0.16, "methods'_agreement_beyond_0.05_eV": {"on_each_member's_sign": {"agree": 4, "disagree": 0}, "on_each_pair's_order": {"agree": 4, "disagree": 0, "too_close_to_tell": 2}}}, "binding_to_the_vacancy_eV": {"count": 2, "mean": {"r²SCAN": 0.07, "PBEsol": 0.1, "RPBE": 0.08}, "r²SCAN's_range": [-0.01, 0.14], "r²SCAN's_standard_error": 0.07, "methods'_agreement_beyond_0.05_eV": {"on_each_member's_sign": {"agree": 1, "disagree": 0, "too_close_to_tell": 1}, "on_each_pair's_order": {"agree": 1, "disagree": 0}}}, "barrier_eV": {"count": 3, "mean": {"r²SCAN": 0.39, "PBEsol": 0.34, "RPBE": 0.34}, "r²SCAN's_range": [0.14, 0.84], "r²SCAN's_standard_error": 0.22, "methods'_agreement_beyond_0.05_eV": {"on_each_member's_sign": {"agree": 3, "disagree": 0}, "on_each_pair's_order": {"agree": 2, "disagree": 0, "too_close_to_tell": 1}}}, "activation_over_the_host's_own_atom_eV": {"count": 2, "mean": {"r²SCAN": -1.43, "RPBE": -1.38}, "r²SCAN's_range": [-1.46, -1.39], "r²SCAN's_standard_error": 0.04, "methods'_agreement_beyond_0.05_eV": {"on_each_member's_sign": {"agree": 2, "disagree": 0}, "on_each_pair's_order": {"agree": 0, "disagree": 1}}}}}, "hops": [{"hop": 1, "cell": 1, "between_sites_of": "W", "no_binding": "The guest's places with and without the vacancy are 1.3 Å apart, so the difference between two sites might count as binding.", "doubts": ["Some of these results are doubtful; see the notes after them."], "barrier_eV": {"r²SCAN": 0.14, "PBEsol": 0.17, "RPBE": 0.08}, "end_over_start_eV": {"r²SCAN": -0.25, "PBEsol": -0.21, "RPBE": -0.27}, "substitution_energy_eV": {"r²SCAN": 1.28, "PBEsol": 1.23, "RPBE": 1.09}, "barrier_of_the_host's_own_atom_eV": {"r²SCAN": 0.62, "PBEsol": 0.72, "RPBE": 0.6}, "vacancy's_formation_energy_with_no_guest_eV": {"r²SCAN": 0.87, "PBEsol": 1.11, "RPBE": 0.58}, "log10_of_the_hop's_rate_per_s": {"100 °C": {"r²SCAN": 11.0, "PBEsol": 10.6, "RPBE": 11.8, "spread": 1.2}, "400 °C": {"r²SCAN": 12.1, "PBEsol": 11.9, "RPBE": 12.6, "spread": 0.7}}, "host_settled_by_eV": {"r²SCAN": 1.08}, "in_r²SCAN": {"with_no_vacancy": {"distance_from_the_site_Å": 0.5, "neighbours": {"N": {"count": 2, "shortest_Å": 2.05, "mean_Å": 2.05}, "Si": {"count": 1, "shortest_Å": 2.48, "mean_Å": 2.48}, "W": {"count": 5, "shortest_Å": 2.53, "mean_Å": 2.86}}, "charge_e": 0.22, "volume_Å³": 11.7, "moment_μB": 0.0}, "at_the_start": {"neighbours": {"N": {"count": 2, "shortest_Å": 1.9, "mean_Å": 1.9}, "Si": {"count": 1, "shortest_Å": 2.68, "mean_Å": 2.68}, "W": {"count": 3, "shortest_Å": 2.64, "mean_Å": 2.88}}, "charge_e": 0.55, "volume_Å³": 13.5, "moment_μB": 0.0, "atoms_near": "N 1.32 -0.77 1.13; N -1.56 0.31 -1.05; W -1.30 -1.81 -1.41; Si 1.29 -0.70 -2.25; N -0.29 -2.73 0.23; Si 2.79 -0.69 0.24; W -2.88 -0.09 0.45; N 2.81 0.90 -0.53; W -1.73 2.36 -0.99; N 0.06 2.52 -1.85; N 2.45 -1.64 -1.27; N -0.70 2.30 2.44; W -1.78 -2.51 1.61; W 0.96 -2.68 2.00; W 1.63 -0.28 3.09"}, "at_the_top": {"neighbours": {"N": {"count": 2, "shortest_Å": 1.9, "mean_Å": 2.09}, "W": {"count": 6, "shortest_Å": 2.59, "mean_Å": 2.97}}, "charge_e": 0.46, "volume_Å³": 14.4, "moment_μB": 0.0}, "moving_most_across_the_top": "the guest", "at_the_end": {"neighbours": {"N": {"count": 2, "shortest_Å": 1.91, "mean_Å": 1.93}, "W": {"count": 5, "shortest_Å": 2.66, "mean_Å": 3.03}}, "charge_e": 0.54, "volume_Å³": 13.8, "moment_μB": 0.0}, "jump_Å": 1.66, "neighbours_left_behind": 3, "other_atoms_that_moved_over_1_Å": [], "band": [[0.0, 0.0], [0.5, 0.1], [0.9, 0.19], [1.3, 0.09], [1.6, -0.22], [1.6, -0.25], [1.7, -0.24]], "band's_warnings": ["neb_end_point"], "other_bands'_tops_eV": ["0.20"], "moved_with_spin": false, "rise_in_the_cell's_pressure_from_start_to_top_GPa": 0.21, "estimated_change_at_a_relaxed_volume_eV": {"barrier": 0.0}}, "notes_on_the_results": {"doubts": ["The host settled by 1.1 eV around this guest, so its cell is no longer quite the one that other guests met."]}}, {"hop": 2, "cell": 2, "between_sites_of": "W", "barrier_eV": {"r²SCAN": 0.84, "PBEsol": 0.67, "RPBE": 0.82}, "end_over_start_eV": {"r²SCAN": 0.74, "PBEsol": 0.55, "RPBE": 0.73}, "substitution_energy_eV": {"r²SCAN": 1.28, "PBEsol": 1.32, "RPBE": 1.18}, "binding_to_the_vacancy_eV": {"r²SCAN": 0.14, "PBEsol": 0.21, "RPBE": 0.14}, "activation_over_the_host's_own_atom_eV": {"r²SCAN": -1.46, "PBEsol": -1.46, "RPBE": -1.41}, "barrier_of_the_host's_own_atom_eV": {"r²SCAN": 2.16, "PBEsol": 1.92, "RPBE": 2.09}, "vacancy's_formation_energy_with_no_guest_eV": {"r²SCAN": 1.07, "PBEsol": 1.34, "RPBE": 0.92}, "log10_of_the_hop's_rate_per_s": {"100 °C": {"r²SCAN": 1.6, "PBEsol": 3.9, "RPBE": 1.9, "spread": 2.3}, "400 °C": {"r²SCAN": 6.9, "PBEsol": 8.1, "RPBE": 7.0, "spread": 1.2}}, "in_r²SCAN": {"with_no_vacancy": {"distance_from_the_site_Å": 0.5, "neighbours": {"N": {"count": 1, "shortest_Å": 1.94, "mean_Å": 1.94}, "Si": {"count": 3, "shortest_Å": 2.36, "mean_Å": 2.5}, "W": {"count": 6, "shortest_Å": 2.64, "mean_Å": 2.91}}, "charge_e": -0.02, "volume_Å³": 12.1, "moment_μB": 0.0}, "at_the_start": {"neighbours": {"N": {"count": 1, "shortest_Å": 1.97, "mean_Å": 1.97}, "Si": {"count": 3, "shortest_Å": 2.42, "mean_Å": 2.51}, "W": {"count": 6, "shortest_Å": 2.68, "mean_Å": 2.97}}, "charge_e": 0.1, "volume_Å³": 12.4, "moment_μB": 0.0, "atoms_near": "N 1.73 0.94 -0.14; Si -0.53 -0.90 -2.18; Si -0.93 -2.26 0.47; Si -2.11 1.09 1.10; W 1.19 -1.40 1.95; W -2.57 -0.51 -0.74; W 1.29 -2.31 -1.11; W -0.14 1.32 2.67; Si 2.60 0.81 -1.65; W 1.35 2.88 0.16; N 2.61 -0.99 -1.78; Si -1.00 3.11 0.91; W -2.13 -0.89 2.48; W 2.67 0.98 1.86; W -2.25 2.43 -1.19"}, "at_the_top": {"neighbours": {"N": {"count": 2, "shortest_Å": 2.19, "mean_Å": 2.32}, "Si": {"count": 2, "shortest_Å": 2.46, "mean_Å": 2.51}, "W": {"count": 6, "shortest_Å": 2.72, "mean_Å": 3.01}}, "charge_e": 0.26, "volume_Å³": 12.9, "moment_μB": 0.0, "atoms_near": "N -1.80 0.29 -1.22; N 1.61 -0.40 1.81; Si -0.65 -2.36 -0.22; Si 2.44 -0.69 0.29; W -2.41 1.11 0.58; W 1.29 1.61 1.94; N 0.71 -0.40 -2.79; W -0.40 2.93 0.25; W 1.33 -2.10 -1.77; W -1.27 -0.96 -2.74; W 2.43 0.62 -2.15; Si -1.06 1.80 2.65; W -2.73 -1.82 1.00; N 2.38 -2.47 0.09; Si -2.13 -0.23 2.83"}, "moving_most_across_the_top": "the guest", "at_the_end": {"neighbours": {"N": {"count": 1, "shortest_Å": 2.35, "mean_Å": 2.35}, "Si": {"count": 1, "shortest_Å": 2.57, "mean_Å": 2.57}, "W": {"count": 9, "shortest_Å": 2.62, "mean_Å": 2.97}}, "charge_e": 0.1, "volume_Å³": 12.7, "moment_μB": 0.0}, "jump_Å": 3.13, "neighbours_left_behind": 9, "other_atoms_that_moved_over_1_Å": [], "band": [[0.0, 0.0], [0.1, 0.1], [0.3, 0.19], [0.7, 0.24], [1.2, 0.43], [1.8, 0.8], [2.2, 0.93], [2.5, 0.91], [3.1, 0.85]], "moved_with_spin": false, "rise_in_the_cell's_pressure_from_start_to_top_GPa": -1.02, "estimated_change_at_a_relaxed_volume_eV": {"barrier": -0.06}}}, {"hop": 3, "cell": 2, "between_sites_of": "W", "no_barrier": "The guest hardly rests at its start, as its path rises by under 0.05 eV, on the band or in the single points.", "no_binding": "The pair falls from its start with hardly any barrier, so that is no resting place.", "substitution_energy_eV": {"r²SCAN": 1.01, "PBEsol": 1.19, "RPBE": 0.96}, "barrier_of_the_host's_own_atom_eV": {"r²SCAN": 0.49, "PBEsol": 0.6, "RPBE": 0.44}, "in_r²SCAN": {"with_no_vacancy": {"distance_from_the_site_Å": 0.7, "neighbours": {"N": {"count": 3, "shortest_Å": 1.9, "mean_Å": 2.0}, "W": {"count": 6, "shortest_Å": 2.72, "mean_Å": 2.93}}, "charge_e": 0.62, "volume_Å³": 11.1, "moment_μB": 0.0}, "at_the_start": {"neighbours": {"N": {"count": 2, "shortest_Å": 1.87, "mean_Å": 1.88}, "W": {"count": 6, "shortest_Å": 2.75, "mean_Å": 3.05}}, "charge_e": 0.6, "volume_Å³": 12.6, "moment_μB": 0.0}}}, {"hop": 4, "cell": 3, "between_sites_of": "W", "barrier_eV": {"r²SCAN": 0.19, "PBEsol": 0.18, "RPBE": 0.13}, "end_over_start_eV": {"r²SCAN": -0.45, "PBEsol": -0.31, "RPBE": -0.45}, "substitution_energy_eV": {"r²SCAN": 0.59, "PBEsol": 0.78, "RPBE": 0.62}, "binding_to_the_vacancy_eV": {"r²SCAN": -0.01, "PBEsol": -0.01, "RPBE": 0.03}, "activation_over_the_host's_own_atom_eV": {"r²SCAN": -1.39, "PBEsol": -1.62, "RPBE": -1.34}, "barrier_of_the_host's_own_atom_eV": {"r²SCAN": 1.58, "PBEsol": 1.82, "RPBE": 1.44}, "vacancy's_formation_energy_with_no_guest_eV": {"PBEsol": 1.72, "RPBE": 1.43}, "log10_of_the_hop's_rate_per_s": {"100 °C": {"r²SCAN": 10.4, "PBEsol": 10.4, "RPBE": 11.2, "spread": 0.8}, "400 °C": {"r²SCAN": 11.8, "PBEsol": 11.8, "RPBE": 12.2, "spread": 0.4}}, "in_r²SCAN": {"with_no_vacancy": {"distance_from_the_site_Å": 0.5, "neighbours": {"N": {"count": 1, "shortest_Å": 1.98, "mean_Å": 1.98}, "Si": {"count": 3, "shortest_Å": 2.37, "mean_Å": 2.4}, "W": {"count": 5, "shortest_Å": 2.77, "mean_Å": 2.96}}, "charge_e": 0.14, "volume_Å³": 12.2, "moment_μB": 0.0}, "at_the_start": {"neighbours": {"N": {"count": 1, "shortest_Å": 2.03, "mean_Å": 2.03}, "Si": {"count": 3, "shortest_Å": 2.37, "mean_Å": 2.41}, "W": {"count": 6, "shortest_Å": 2.8, "mean_Å": 3.1}}, "charge_e": 0.12, "volume_Å³": 12.9, "moment_μB": 0.0}, "at_the_top": {"neighbours": {"N": {"count": 1, "shortest_Å": 2.43, "mean_Å": 2.43}, "Si": {"count": 3, "shortest_Å": 2.35, "mean_Å": 2.43}, "W": {"count": 4, "shortest_Å": 2.83, "mean_Å": 3.0}}, "charge_e": 0.01, "volume_Å³": 14.3, "moment_μB": 0.0}, "moving_most_across_the_top": "the guest", "at_the_end": {"neighbours": {"N": {"count": 1, "shortest_Å": 2.39, "mean_Å": 2.39}, "Si": {"count": 1, "shortest_Å": 2.26, "mean_Å": 2.26}, "W": {"count": 9, "shortest_Å": 2.62, "mean_Å": 3.0}}, "charge_e": -0.11, "volume_Å³": 14.5, "moment_μB": 0.0}, "jump_Å": 2.71, "neighbours_left_behind": 6, "other_atoms_that_moved_over_1_Å": [], "band": [[0.0, 0.0], [0.1, 0.04], [0.3, 0.11], [0.6, 0.16], [0.9, 0.12], [1.4, -0.12], [1.7, -0.33], [2.0, -0.47], [2.2, -0.52], [2.4, -0.49], [2.7, -0.5]], "band's_warnings": ["neb_end_point"], "moved_with_spin": false, "rise_in_the_cell's_pressure_from_start_to_top_GPa": -0.02, "estimated_change_at_a_relaxed_volume_eV": {"barrier": 0.0}}, "notes_on_the_results": {"doubts": ["At the end, a host atom lies over 1 Å from its place in the hop of the host's own atom."]}}], "run_times": ["r²SCAN relaxations and elastic bands in our DFT code, for a hop into a vacancy, 4 runs (109 atoms): 31 to 70 s each on one H200.", "searches for lower electronic states, and single points in r²SCAN, PBEsol and RPBE, in our DFT code, 9 runs (109 to 110 atoms): 543 to 2,543 s each on 16 vCPUs (AMD EPYC).", "a search for paths on the learned potential PET-MAD-S 1.6, 4 runs (109 atoms): 368 to 528 s each on 4 vCPUs (Intel Xeon).", "r²SCAN relaxations and elastic bands in our DFT code, for a hop into a vacancy, 4 runs (109 atoms): 520 to 1,135 s each on 16 vCPUs (AMD EPYC).", "searches for lower electronic states, and single points in r²SCAN, PBEsol and RPBE, in our DFT code, 7 runs (109 to 110 atoms): 29 to 106 s each on one H200.", "r²SCAN relaxations in our DFT code, of a guest on the host's site, 4 runs (110 atoms): 171 to 313 s each on 8 vCPUs (AMD EPYC).", "r²SCAN relaxation of an element's crystal in our DFT code, 2 runs (1 atoms): 9 s each on 8 vCPUs (AMD EPYC).", "PBEsol relaxation of an element's crystal in our DFT code, 2 runs (1 atoms): 7 s each on 8 vCPUs (AMD EPYC).", "RPBE relaxation of an element's crystal in our DFT code, 2 runs (1 atoms): 8 s each on 8 vCPUs (AMD EPYC)."]}